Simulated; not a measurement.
{"formula": "In(OH)3", "space_group": "R-3", "property": "the gap and the moments in HISS, a hybrid with two range separations", "method": {"name": "a middle-range hybrid, starting from the crystal as relaxed in r²SCAN", "program": "dft", "run_in": "HISS", "in_general": "HISS has exact exchange only at middle range (Lucero et al., 2012). Spin–orbit coupling and zero-point motion are left out. Allowing for those, in our tests it usually beat HSE06 in main-group semiconductors above 1.5 eV (tetrahedral ones mostly within 0.3), copper and silver halides, and wide-gap ionic crystals, though there it stays too narrow. Narrower gaps were too wide, and transition-metal oxides' by up to 3 eV. The DFT code gives the levels and the moments, and our own scripts find the band edges among them.", "caveats": ["The authors of HISS fitted its three parameters partly to the band gaps of a small set of solids, and this crystal may have been among them.", "The real crystal is cubic, with each H in one of two places at random. This is an ordered model of it."]}, "notes": ["The DFT code calculated the crystal as relaxed in r²SCAN, with no atom moved, in HISS, which has exact exchange only at middle range, on PBE: at most 36%, where two electrons are 0.8 Å apart, and none where they meet or are far apart."], "values": {"band_gap_by_HISS_in_eV": 5.64, "excess_of_the_least_direct_gap_over_the_band_gap_by_HISS_in_eV": 0.14}, "structure": {"cell": {"a": 11.324, "c": 6.859}, "sites": [["In", "3a", 0, 0, 0], ["In", "9e", 0.5, 0, 0], ["O", "18f", 0.0074, 0.1629, 0.1759], ["O", "18f", 0.0528, 0.2732, 0.6037], ["H", "18f", 0.0235, 0.5992, 0.6505], ["H", "18f", 0.0734, 0.8807, 0.7382]], "relaxed_in": "r²SCAN", "starting_structure": "a calculated one from the Materials Project"}, "notes_on_the_results": {"notes": ["Band gap (HISS): 5.64 eV, indirect, from the zone-boundary point k = (0, 1, 0.5) to Γ. The least direct gap is 5.78 eV, at Γ. r²SCAN's own gap is 3.57 eV, and its least direct gap is 3.67 eV. Here k is in the reciprocal axes of the conventional cell."]}, "run_times": {"this_calculation": ["HISS single point with band energies (28 atoms, 3×3×3 k-mesh, bands at 3 k-points): 40 s on 16 vCPUs (AMD EPYC)."]}}